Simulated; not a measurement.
{"formula": "AgZnInSe3", "space_group": "Cm", "property": "dielectric response", "method": {"name": "r²SCAN perturbation theory for the field, and r²SCAN+rVV10 finite displacements for the vibrations, at 0 K", "program": "dft"}, "notes": ["In our tests on crystals that have gaps under 1.5 eV and no Pb or Bi, the electronic permittivity was up to 40% off.", "The indices and the reflectance, at normal incidence, hold well below the gap and above the vibrations, and the polarisability is by Clausius and Mossotti's relation. A single permittivity is a mean over directions, and the single index and the reflectance follow from the mean electronic permittivity. The principal indices are listed lowest first, and the birefringence is their spread.", "Tensors have x along a and y in the plane of a and b, and a Born tensor is that of the atom at its site's listed position, with a row for each direction of the field. An element's sites are numbered in the structure's order.", "The listed frequencies are harmonic, at Γ and transverse, with each degenerate set given once. Stability away from Γ wasn't calculated.", "The static permittivity is for a cell that keeps its shape, so it leaves out any part from a piezoelectric strain.", "The remaining notes are on the crystal's structure and ground state.", "r²SCAN+rVV10 puts Cu's and Ag's filled d levels too high, so such a compound's gap is typically 0.6 to 1.1 eV too narrow, and can close."], "caution": "Some of these results are doubtful; see the notes after them.", "structure": {"cell": {"a": 13.861, "b": 4.132, "c": 5.985, "beta": 115.6}, "sites": [["Ag", "2a", 0, 0, 0], ["Zn", "2a", 0.3405, 0, 0.3465], ["In", "2a", 0.6696, 0, 0.6629], ["Se", "2a", 0.1792, 0, 0.9424], ["Se", "2a", 0.496, 0, 0.2661], ["Se", "2a", 0.8344, 0, 0.5642]], "relaxed_in": "r²SCAN+rVV10", "starting_structure": "a calculated one, made by putting other elements into a structure from the Materials Project or the Crystallography Open Database and relaxing it with the learned potential PET-OMat"}, "values": {"static_permittivity": 10.8, "electronic_permittivity": 7.8, "ionic_permittivity": 2.97, "refractive_index": 2.79, "principal_refractive_indices": [2.771, 2.789, 2.817], "birefringence": 0.046, "reflectance_below_the_gap": 0.223, "electronic_polarisability_Å3_per_formula_unit": 25.6, "static_permittivity_tensor": [[10.3, 0, 0.1], [0, 11.4, 0], [0.1, 0, 10.6]], "electronic_permittivity_tensor": [[7.68, 0, -0.01], [0, 7.94, 0], [-0.01, 0, 7.78]], "born_charges_e": [{"site": "Ag", "mean": 1.19, "tensor": [[1.12, 0, -0.03], [0, 1.2, 0], [-0.01, 0, 1.23]]}, {"site": "Zn", "mean": 2.15, "tensor": [[2.18, 0, -0.21], [0, 2.18, 0], [0.27, 0, 2.1]]}, {"site": "In", "mean": 2.82, "tensor": [[2.81, 0, 0.18], [0, 2.93, 0], [-0.04, 0, 2.7]]}, {"site": "Se1", "mean": -2.15, "tensor": [[-1.48, 0, -0.1], [0, -2.56, 0], [-0.18, 0, -2.41]]}, {"site": "Se2", "mean": -1.92, "tensor": [[-2.46, 0, -0.21], [0, -1.46, 0], [-0.3, 0, -1.86]]}, {"site": "Se3", "mean": -2.08, "tensor": [[-2.18, 0, 0.37], [0, -2.3, 0], [0.25, 0, -1.77]]}], "infrared_active_frequencies_cm-1": [28, 56, 58, 68, 126, 133, 149, 155, 178, 189, 192, 200, 209, 220, 234], "permittivity_that_each_adds": [0.02, 0.04, 0.01, 0.01, 0.15, 0.08, 0.36, 0.12, 0.38, 0.57, 0.18, 0.18, 0.59, 0.03, 0.25], "other_optical_frequencies_cm-1": [], "highest_polar_longitudinal_frequency_cm-1": 250}, "ground_state": {"method": "r²SCAN+rVV10", "program": "dft", "energy_above_hull_meV_per_atom": 18, "magnetic_order": "none"}, "notes_on_the_results": {"notes": ["The least direct gap is only 0.39 eV in r²SCAN, whose gaps are usually too narrow, so the electronic permittivity and the figures that follow from it may be too large. In our tests r²SCAN's ε∞ was 7% above measurement in GaAs, but 29% in Cu₂O, whose band edge has d states.", "Of the 2.97 that the ions add to the mean permittivity, 0.59 comes from the vibration at 209 cm⁻¹ (kinetic energy 48% Se, 27% In and 25% Zn), 0.57 from that at 189 cm⁻¹ (64% Se and 32% In) and 0.38 from that at 178 cm⁻¹ (54% Se, 32% Zn and 11% In). The lowest vibration that adds 0.1 or more is at 126 cm⁻¹ (34% Ag, 25% Se, 24% Zn and 17% In), and adds 0.15. The polar vibrations' mean frequency, weighted by what each adds and taken over inverse squares, is 178 cm⁻¹. That leaves out those under 126 cm⁻¹, which together add only 0.07.", "The lowest optical vibration's kinetic energy is 48% Ag, 32% Se and 13% In, and the highest one's 62% Se, 21% Zn and 17% In."], "on_the_method": {"known_error": "In our tests against measurements, in r²SCAN, electronic permittivities over 5, in transition metals' compounds, were typically 16% too high (12 crystals), and static ones under 20 in those compounds were 13% off (10, mostly measured at room temperature)."}}, "run_times": {"this_property": ["r²SCAN+rVV10 finite-difference Γ-point phonons with their ground state (6 atoms, 243 k-points): 73 s on 16 vCPUs (AMD EPYC).", "r²SCAN DFPT permittivity and Born charges with their ground state (6 atoms, 243 k-points, 243-point k-mesh for the density and further k-points of its own for the field's response): 76 s on 16 vCPUs (AMD EPYC).", "Together these used 40 vCPU-minutes."]}}